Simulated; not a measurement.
{"formula": "CsIrP", "space_group": "P4/nmm", "property": "Mössbauer parameters", "of": {"nucleus": "193Ir"}, "method": {"name": "r²SCAN+rVV10", "program": "dft", "known_error": "These runs use the DFT code's usual PAW data, as the ground state did."}, "notes": ["The hyperfine field rests on the calculated magnetic order, leaves out its orbital and dipolar parts, which can be as large, and isn't given as a value. It has hardly been tested at this nucleus, and may be several times off.", "Spin–orbit coupling is left out, which can move the gradients at and beside Ir. In our tests it moved some heavy elements' by next to nothing, and Bi's in Bi₂Se₃ by over half.", "The gradients are those of the magnetic state, whose order, uneven filling of the orbitals or slight distortion can give a site a gradient or an asymmetry that the structure's symmetry forbids."], "caution": "The crystal's structure or ground state is in some doubt; see the notes after the results.", "structure": {"origin_choice": 2, "cell": {"a": 3.959, "c": 11.815}, "sites": [["Cs", "2c", 0.25, 0.25, 0.284], ["Ir", "2a", 0.75, 0.25, 0], ["P", "2c", 0.25, 0.25, 0.8928]], "relaxed_in": "r²SCAN+rVV10", "starting_structure": "a calculated one from the Alexandria database"}, "values": {"sites": {"Ir": {"isomer_shift_mm_per_s": -0.4, "quadrupole_splitting_mm_per_s": 1.01, "Vzz_1e21_V_per_m2": 6.56, "asymmetry": 0, "Vzz_axis": "along c", "contact_hyperfine_field_T": null}}}, "ground_state": {"method": "r²SCAN+rVV10", "program": "dft", "energy_above_hull_meV_per_atom": 0, "magnetic_order": "ferromagnetic", "kind_of_order_is_decided_in_this_method": false}, "notes_on_the_results": {"notes": ["The parameters are for atoms at rest. Velocities are for the γ ray of 73 keV. The splitting has the sign of eQVzz, for the ground level's tabulated quadrupole moment Q of +751 mb (Stone, IAEA, INDC(NDS)-0833, 2021).", "At Ir the calculation gives a contact hyperfine field of +2.3 T, counted as positive along the crystal's net spin moment.", "The isomer shift is against Ir metal, from the density at the nucleus by a straight line that is fitted to the measured shifts of 7 sites. So few sites make the known error itself unsure, and five of them are complex ions, which we calculated in salts of our own choice.", "The remaining notes are on the crystal's structure and ground state.", "The magnetic order is undecided, since no order with opposed spins was tried. DFT often gives a metal weak moments that the real one lacks, so this one's may not be real."]}, "run_times": {"this_property": ["r²SCAN+rVV10 single point with electric field gradients (6 atoms, 2,250 k-points, spin-polarised): 4.5 min on 4 vCPUs (Intel Xeon).", "r²SCAN+rVV10 single point with electric field gradients on a coarser k-mesh as a check (6 atoms, 1,014 k-points, spin-polarised): 1.8 min on 4 vCPUs (Intel Xeon).", "Together these used 25 vCPU-minutes."]}}